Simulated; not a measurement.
{"property": "binding of a point defect to a dislocation", "host": "SiC", "host_structure": "4H", "dislocation": "basal 90° Shockley partial", "burgers_vector": "1/3⟨1-100⟩, 1.78 Å long", "line": "⟨11-20⟩", "glide_plane": "(0001)", "core": "Si core", "form": "glide set, with the double-period reconstruction", "defect": "Mg in place of Si", "series": ["Substitutes for Si, and its vacancy, at the basal 90° Shockley partial (Si core; double period) in 4H-SiC, by defect", "Mg in place of Si at the dislocations of 4H-SiC, by dislocation"], "definition": "The defect's energy in the perfect crystal less that at its best place found at the core, each over the same cell without it, so that a positive value means attraction. The defect is defined by the atoms added and removed, and may take any shape. The main value has the Fermi level at the middle of each method's own gap, and on each side the charge that HSE06 makes stable there, among those found. The cores' own bands keep their filling.", "cell": "A periodic cell of 896 atoms, 12.3 Å long along the line, has two straight dislocations of opposite sign, joined by a ribbon of single Shockley stacking fault. Each lies 19 Å from the nearest other, and the cell was strained to cancel its mean stress, except along the line. The two cores are chemically unlike. One dislocation takes the defect.", "method": "Plane-wave PAW DFT in our DFT code, at 0 K, with no vibrations or spin–orbit coupling. Every run has a cutoff of 330 eV (the middle of its fade, and below the program's default for many elements) and Gaussian smearing of 0.01 eV. r²SCAN relaxed the structures, at its own lattice. The values in HSE06 and a dielectric-dependent r²SCAN hybrid (15.1% exact exchange, which is 1/ε∞ in r²SCAN) are single points on those. Each supercell's energy follows our DFT code's search for lower electronic states, magnetic ones included. The reference is a perfect supercell of 896 atoms with the same length along the line. Forces are under 0.02 eV/Å, at the k-point (¼, ¼, ¼). Charged cells have Kumagai and Oba's correction, with r²SCAN's static permittivity (a mean of 10.0), and the two cells are aligned by the potential at the atoms farthest from the cores. A charge counts only where our own test finds its carriers bound to the defect, and not spread through the cell or along a core. A carrier that only a hybrid's own relaxation would trap is missed.", "search": "At the core the learned potential PET-MAD made 64 relaxations, from unlike sites and from random leaps. At each charge of the main search another learned potential relaxed 44 starts. DFT relaxed 28 structures: the lowest of those and some sites picked for their strain or bonding, and at other charges its own lowest and some with a bond opened. The perfect crystal was searched likewise, with 12 in DFT.", "known_errors": "This kind of calculation missed its small check against measurements. In Si, r²SCAN binds neutral O 44% and neutral B 90% more strongly than measured, and neutral Au 53% more weakly, though measurements average over sites. A weaker check of sites, mostly against images of nitride alloys, passed with 9 of 10: in eight cases in GaN, AlN and diamond (four from one experiment) r²SCAN puts the solute on the observed side of the core, as its size alone would, and in GaN it picks the dislocation that gathers more Al, but not the one that gathers more Mg. Binding energies in other hosts, and the charge levels, are unchecked. In 15 repeats, a cell with 1.8 times the atoms changed r²SCAN's binding by 0.025 eV (3%) on average, and by up to 0.08 eV (20%) for a charged dopant in GaAs. In 5, a longer line changed it by 0.016 eV (1%) on average. In 29 random cases, two searches from different seeds, one twice as wide and neither with exchanges of atoms, gave main values within 0.05 eV in 25. For a vacancy and an interstitial in SiC they differed by 0.6 and 0.7 eV (19 and 66%). In 6 cases the energy at some charge differed by over 0.1 eV, so the other charges and the levels are less sure. On 67 bindings in 14 semiconductors, r²SCAN in VASP differed by 0.024 eV (2%) on average, and at most by 0.18 eV (43%), for Cu in InP. That leaves out five in which VASP ended in another spin state, and those in which it gave no value. In 58 tests of r²SCAN, PBEsol and RPBE on small cells, these settings gave forces within 0.5% of those at 600 eV with the default cores.", "charge": {"at_the_core": 0, "in_the_perfect_crystal": -2}, "binding_energy_eV": {"r²SCAN": 1.52, "HSE06": 1.78, "dielectric-dependent r²SCAN hybrid": 1.64}, "agreement": "All find attraction. They span 0.26 eV, or 16% of their mean size.", "by_charge": {"+2": {"r²SCAN at the core": "3 C at 2.02–2.04 Å, 0.0 μB", "r²SCAN in the perfect crystal": "leaves holes in a band"}, "+1": {"r²SCAN at the core": "3 C at 2.04–2.05 Å, 1.0 μB", "r²SCAN in the perfect crystal": "4 C at 2.11–2.14 Å, 3.0 μB", "binding_eV": {"r²SCAN": 3.39, "HSE06": 3.68}}, "0": {"r²SCAN at the core": "3 C at 2.04–2.05 Å, 0.0 μB", "r²SCAN in the perfect crystal": "4 C at 2.06–2.14 Å, 2.0 μB", "binding_eV": {"r²SCAN": 2.81, "HSE06": 3.09}}, "−1": {"r²SCAN at the core": "3 C at 2.05–2.06 Å, 1.0 μB", "r²SCAN in the perfect crystal": "4 C at 2.07–2.16 Å, 1.0 μB", "binding_eV": {"r²SCAN": 1.58}}, "−2": {"r²SCAN at the core": "4 C at 2.14–2.17 Å, 0.0 μB", "r²SCAN in the perfect crystal": "4 C at 2.08–2.10 Å, 0.0 μB", "binding_eV": {"r²SCAN": 1.23, "HSE06": 1.26}}}, "charge_levels": {"about": "Transitions between the charges that count, in eV above the perfect crystal's valence edge, so with no shallow, hydrogen-like ones. HSE06 has only the charges that r²SCAN makes stable in or near its gap, at the core or in the crystal. The core's are given only within the window in which the clean core stays neutral, as judged by the clean array's bands and by opening a bond to trap two carriers.", "r²SCAN": {"crystal's_gap": 2.61, "in_the_perfect_crystal": {"+1/0": 0.06, "0/−1": 0.43, "−1/−2": 0.89}, "window": [0.48, 2.4], "at_the_core": {"+1/0": 0.64, "0/−2": 1.45}, "binding_eV_with_the_Fermi_level_at_the_window's_ends": [2.92, 1.23]}, "HSE06": {"crystal's_gap": 3.14, "in_the_perfect_crystal": {"+1/0": 0.32, "0/−1": 0.68, "−1/−2": 1.15}, "window": [0.6, 2.91], "at_the_core": {"+2/+1": 0.86, "+1/0": 0.91, "0/−2": 1.83}, "binding_eV_with_the_Fermi_level_at_the_window's_ends": [3.66, 1.26]}}, "by_place": {"about": "r²SCAN's binding at each unlike place that it relaxed, with the charge 0 there and in the perfect crystal. It leaves out 1 where the defect didn't hold that charge or the other dislocation changed, which may be lower. The crystal has hexagonal and cubic sites, and the reference is the lower, so a place of the other sort includes their difference.", "columns": ["x from the core's middle (Å)", "y", "the clean site's volume (% over the crystal's)", "nearest atoms", "binding (eV)"], "rows": [[-0.1, 0.6, 11.1, "3 C at 2.04–2.05 Å, with 0 μB, for 2 in the crystal", 2.81], [0.1, 0.6, 11.0, "3 C at 2.02–2.05 Å, with 0 μB, for 2 in the crystal", 2.8], [2.3, 0.5, 12.3, "3 C at 2.02–2.07 Å, with 0 μB, for 2 in the crystal", 2.35], [-2.2, 0.5, 14.5, "3 C at 2.01–2.07 Å, with 0 μB, for 2 in the crystal", 2.29], [0.1, -2.1, 8.1, "4 C at 2.10–2.22 Å, with 0 μB, for 2 in the crystal", 1.64], [1.8, 3.1, -5.3, "4 C at 2.04–2.10 Å, with 0 μB, for 2 in the crystal", 0.75]]}, "structures_in_r²SCAN": {"about": "Of the main states. Atoms are given in Å from the guest, with z along the line, and at the core y normal to (0001). The crystal's nearest neighbours are 1.89 Å apart. A Löwdin charge depends on its basis, and suits only a comparison of the two places.", "clean_core": {"period_ang": 6.16, "in_6.16_ang_of_line": {"rings_of_3_4_5_or_7_atoms": {"5": 4, "7": 8}, "atoms_without_their_four_usual_neighbours": {"Si bonded to 3 C and 1 Si": 4}}, "shortest_and_longest_bonds_ang": {"Si–C": [1.83, 2.04], "Si–Si": [2.33, 2.33]}, "least_and_greatest_bond_angle_deg": [94, 134]}, "at_the_core": {"ang_from_the_core's_middle": 0.6, "side": "the extra half-plane's (compressed)", "clean_site's_Voronoi_volume_percent_over_the_crystal's": 11.1, "clean_site's_neighbours": {"C": 3, "Si": 1}, "electron's_potential_energy_at_the_clean_site_over_the_far_atoms'_eV": 0.32, "nearest_atoms": "3 C at 2.04–2.05 Å", "ang_off_its_site": 0.64, "host_atoms_that_moved_over_0.3_bonds": 0, "Lowdin_charge_e": 1.57, "moment_added_to_the_cell_muB": 0.0, "atoms": ["Mg 0.00 0.00 0.00", "C 0.82 -0.82 -1.67", "C 0.07 2.05 0.07", "C -0.28 -0.68 1.91", "Si -2.19 -0.02 1.62", "Si -0.23 0.10 -2.77", "Si -2.33 0.12 -1.64", "Si 2.46 -0.06 -1.55", "Si 0.27 -2.56 -1.49", "C -2.92 -0.67 0.00", "Si 0.03 -2.51 1.68", "Si 2.57 0.06 1.60", "Si -0.76 2.59 -1.44", "Si 1.80 2.52 0.05", "Si -0.73 2.54 1.63", "C -0.80 -3.10 0.06", "C 3.22 -0.70 0.06"]}, "in_the_perfect_crystal": {"nearest_atoms": "4 C at 2.08–2.10 Å", "ang_off_its_site": 0.03, "host_atoms_that_moved_over_0.3_bonds": 0, "Lowdin_charge_e": 1.58, "moment_added_to_the_cell_muB": 0.0, "charge_correction_eV": 0.28, "atoms": ["Mg 0.00 0.00 0.00", "C 0.99 -0.67 -1.70", "C 0.99 -0.67 1.70", "C -1.98 -0.67 0.00", "C 0.00 2.10 0.00", "Si -1.80 -2.47 0.00", "Si 0.90 -2.47 -1.56", "Si 0.90 -2.47 1.56", "Si 0.03 0.01 -3.07", "Si 0.03 0.01 3.07", "Si -2.68 0.01 -1.52", "Si -2.68 0.01 1.52", "Si 2.66 0.01 -1.56", "Si 2.66 0.01 1.56", "Si -0.88 2.56 -1.52", "Si -0.88 2.56 1.52", "Si 1.76 2.56 0.00", "C 0.00 -3.11 0.00"]}}, "run_times": ["r²SCAN relaxation of the host alone in the dipole's cell, with a search for lower electronic states, in our DFT code (896 atoms): 516 s on 32 vCPUs (AMD EPYC).", "a search of a defect's sites and shapes, with the learned potential PET-MAD, 2 runs (896 atoms): 252 to 273 s each on 16 vCPUs (AMD EPYC, Intel Xeon).", "r²SCAN relaxation of the defect in the dipole's cell, with a search for lower electronic states, in our DFT code, 28 runs (896 atoms): 33 to 325 s each on one H100.", "relaxations with a learned potential, and not DFT, 10 runs (896 atoms): 7 to 20 s each on one shared H100.", "r²SCAN relaxation of the host after the guest has left, in the dipole's cell, with a search for lower electronic states, in our DFT code (896 atoms): 36 s on one H100.", "HSE06 single point of the defect in the dipole's cell, with a search for lower electronic states, in our DFT code, 4 runs (896 atoms): 67 to 89 s each on one H100.", "HSE06 single point of the host alone in the dipole's cell, with a search for lower electronic states, in our DFT code (896 atoms): 58 s on one H200.", "r²SCAN relaxation of carriers that the clean core traps, in the dipole's cell, with a search for lower electronic states, in our DFT code, 2 runs (896 atoms): 600 to 648 s each on 32 vCPUs (AMD EPYC).", "HSE06 single point of carriers that the clean core traps, in the dipole's cell, with a search for lower electronic states, in our DFT code (896 atoms): 62 s on one H200.", "dielectric-dependent r²SCAN hybrid single point of the defect in the dipole's cell, with a search for lower electronic states, in our DFT code (896 atoms): 91 s on one H100.", "dielectric-dependent r²SCAN hybrid single point of the host alone in the dipole's cell, with a search for lower electronic states, in our DFT code (896 atoms): 86 s on one H100.", "r²SCAN relaxation of the host alone in the perfect supercell, with a search for lower electronic states, in our DFT code (896 atoms): 455 s on 32 vCPUs (AMD EPYC).", "r²SCAN relaxation of the defect in the perfect supercell, with a search for lower electronic states, in our DFT code, 12 runs (896 atoms): 34 to 203 s each on one H100.", "HSE06 single point of the defect in the perfect supercell, with a search for lower electronic states, in our DFT code, 4 runs (896 atoms): 72 to 100 s each on one H100.", "HSE06 single point of the host alone in the perfect supercell, with a search for lower electronic states, in our DFT code (896 atoms): 61 s on one H200.", "dielectric-dependent r²SCAN hybrid single point of the defect in the perfect supercell, with a search for lower electronic states, in our DFT code (896 atoms): 91 s on one H100.", "dielectric-dependent r²SCAN hybrid single point of the host alone in the perfect supercell, with a search for lower electronic states, in our DFT code (896 atoms): 88 s on one H100."]}